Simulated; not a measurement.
{"formula": "Cs2Ce2CdS6", "space_group": "C2/m", "property": "effective masses", "method": {"name": "r²SCAN+rVV10 without spin–orbit coupling or phonons, as the bare bands' conductivity masses, averaged over each edge's carriers at 300 K", "program": "The DFT code and BoltzTraP2 26.3.1"}, "notes": ["A carrier's mass is the harmonic mean over directions.", "The distance to the next band is the least at one k-point, among the states within 0.1 eV of the edge.", "A density-of-states mass gives the effective density of states at 300 K, and can lie under the conductivity mass where a band isn't parabolic.", "Values are capped at 50 mₑ. A heavier mass is only rough, and the interpolation's noise can make it far too light.", "Coordinates of k are in the reciprocal axes of the conventional cell.", "The remaining notes are on the crystal's structure and ground state.", "r²SCAN leaves the 4f electron of trivalent Ce at the Fermi level, which can make an insulator a metal. A partly filled 4f shell has several states in r²SCAN, and a calculation can end in one that is up to 0.1 eV per atom above the lowest.", "The gap in r²SCAN+rVV10 is typically 20 to 30% too narrow, by our tests."], "caution": "Some of these results are doubtful; see the notes after them.", "structure": {"cell": {"a": 6.942, "b": 12.097, "c": 8.468, "beta": 105.16}, "sites": [["Cs", "4g", 0, 0.1621, 0], ["Ce", "4h", 0, 0.3339, 0.5], ["Cd", "2c", 0, 0, 0.5], ["S", "4i", 0.2774, 0, 0.3219], ["S", "8j", 0.2279, 0.1713, 0.6805]], "relaxed_in": "r²SCAN+rVV10", "starting_structure": "a calculated one from the Alexandria database"}, "values": {"electron_mass_mₑ": "over 50", "electron_masses_by_direction_mₑ": {"along b": "over 50", "along a": "over 50", "normal to the ab plane": "over 50"}, "electron_density_of_states_mass_mₑ": 24, "effective_density_of_conduction_states_at_300_K_per_cm3": 3e+21, "conduction_bottom_at": "zone-boundary point k = (0, 0, 0.5)", "distance_to_the_next_conduction_band_eV": 0.0, "hole_mass_mₑ": 4.2, "hole_masses_by_direction_mₑ": {"along b": 2.7, "at 4° from a": 3.6, "at 4° from the normal to the ab plane": 18}, "hole_density_of_states_mass_mₑ": 9.3, "effective_density_of_valence_states_at_300_K_per_cm3": 7.1e+20, "valence_top_at": "zone-boundary point k = (0.5, 0.5, −0.5)", "distance_to_the_next_valence_band_eV": 0.0}, "ground_state": {"method": "r²SCAN+rVV10", "program": "dft", "energy_above_hull_meV_per_atom": 60, "magnetic_order": "none"}, "notes_on_the_results": {"notes": ["Electrons, whose edge lies at the zone-boundary point k = (0, 0, 0.5): 51 mₑ along b, 54 along a and 3300 normal to the ab plane, with a harmonic mean of 78. Their density-of-states mass, with all bands and valleys, is 24.0 mₑ. At the edge's own wavevector, the next band lies 0.08 eV higher. Among the states within 0.1 eV of the edge, that vertical distance falls to zero.", "The conduction band may be cerium's 4f, which r²SCAN misplaces.", "The remaining notes are on the crystal's structure and ground state.", "Its Ce comes out tetravalent, with no moment, which is doubtful in a compound without N, O, F or Cl: in our tests Ce was trivalent in all 30 such compounds that had a gap and a measured structure, though most of their formulas ask for that. So the real crystal, if it exists, may have moments on Ce, and then a narrower gap or none, whatever the method's usual error."], "on_the_method": {"known_error": "We have no test on bands as narrow as its electrons' and holes', whose masses depend strongly on the functional, and whose real carriers often hop as small polarons."}}, "run_times": {"this_property": ["r²SCAN+rVV10 single point with band energies, 5 runs (11 atoms, 30 k-points): from 10 s (bands at 55 k-points) to 57 s (bands at 320 k-points) on 16 vCPUs, summing to 2.0 min.", "BoltzTraP2, band interpolation and Boltzmann transport (11 atoms, 17 bands, 580 irreducible k-points): 10 s on 4 vCPUs (Intel Xeon).", "Together these used 33 vCPU-minutes."]}}